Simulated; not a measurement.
{"property": "hyperfine couplings of a paramagnetic defect, as ESR and ENDOR would see them", "host": "Hf₀.₅Zr₀.₅O₂ in hafnia's polar orthorhombic form, with Hf and Zr in alternate (001) planes", "formula": "HfZrO4", "defect": "Si on a site of Hf next to Sr on a site of Hf", "symbol": "Si_Hf–Sr_Hf", "charge": -1, "spin_S": "1/2", "method": "Every coupling is calculated by DFT, and not measured, in the plane-wave PAW program VASP 6.6.1 (a patched build), with the tensors as in Szász, Hornos, Marsman and Gali (Phys. Rev. B 88, 075202). Each is under its method's name: the screened hybrid HSE06; DD-PBE0, an unscreened hybrid with a share of 1/ε∞ = 0.205 of exact exchange (with ε∞ from r²SCAN in our DFT code); the meta-GGA r²SCAN; or the GGA PBEsol. With less exact exchange a trapped carrier tends to spread further. The cell has 144 sites, on r²SCAN's lattice from our DFT code, with the Γ point alone, a cutoff of 400 eV and the PAW files Hf_sv, O, Si_GW, Sr_sv_GW and Zr_sv_GW. The starting structure and the spin came from an earlier search over sites, shapes and spins, in r²SCAN and HSE06 in our DFT code. HSE06 relaxed it at that spin, aiming at forces under 0.05 eV/Å. Each method was then made self-consistent at that one structure and spin, from HSE06's orbitals. The contact term includes VASP's perturbative term for the core's polarisation at O, which VASP finds with a GGA's potential in every method. It leaves out the frozen core's polarisation at Hf, Si, Sr and Zr. No quadrupole coupling is given for Hf, as the field gradient there depends too much on the PAW file or on spin–orbit coupling. The calculation is scalar-relativistic, with no spin–orbit coupling, and so has no g shift and no orbital term. It has no vibrations either. Nuclear spins, moments and abundances are from EasySpin's table, after Stone (IAEA INDC(NDS)-0658 and 0650).", "lab_check": "For nuclei other than transition-metal guests' own, the method passed its check against 73 measured couplings of 45 centres: HSE06's median error in a coupling's size was 7%, with 65 within 30%. DD-PBE0's was 7%, r²SCAN's 10% and PBEsol's 19%. HSE06's median error in 16 measured quadrupole couplings' sizes was 8%, and 58 of 71 centres had the point group of their source's model. Signs weren't checked, and many of the measured values were read from abstracts or from others' tables. Another 8 measured centres have no finished calculation.", "known_error": "In tests in HSE06 on a few centres, the largest coupling of the atom with the most spin changed by up to 7% in a cell twice as large (5 centres, in SiC, AlN, Si₃N₄ and HfO₂), by up to 3% with a higher cutoff and finer grids (9 centres), and by under 1% when relaxed further (10). In the first two of those tests, weaker couplings changed by up to 11% and 6%. All of those were at the Γ point. For five more centres in smaller cells of InGaZnO₄, In₂O₃ and ZnO, three of them at a mean-value point, the higher cutoff and finer grids changed none by over 4%. In narrower gaps the spin reaches further, and the errors are larger: for Se⁺ in Si, in PBEsol, 512 sites on a mesh changed the nearest Si's coupling by about 20%, and a weaker one by over a factor of two. Each PAW file was tested on a few small radicals or free ions, against all-electron X2C in PySCF in the same functional, with the coupling's operator by our own code. Each isotope below has VASP's error in a for the worst test with s-like spin, and for the worst with pure p or d spin, whose a comes from polarisation alone, where there was such a test. Those errors are percentages of the all-electron HSE06 value, and a positive one lies on the side away from zero. With p or d spin, much of r²SCAN's and PBEsol's difference from HSE06 in a is this error in the core's treatment, so b and the atoms' spins compare the functionals more fairly. The field gradients weren't tested in that way. Quadrupole couplings of B, Zn, Ga, Ge and In may be somewhat off. Searching 61 defects again, with three times the random moves, found a lower state at 7 of their 183 stable charges (4%).", "definitions": "Couplings are for H = S·A·I, with the state's whole spin S, and include the sign of the isotope's magnetic moment. The isotropic part a is the contact term. The axial part b is half of the dipolar principal value of largest size, so an axial tensor has a + 2b along its axis and a − b across it. At g = 2, 28.0 MHz splits a line by 1 mT. Vzz is the electric field gradient's principal value of largest size, and η is |Vxx − Vyy|/|Vzz|. In the methods other than HSE06, b and Vzz are from the principal values whose axes lie nearest to HSE06's. An atom's spin is the net spin, in electrons, of all the space that is nearer to it than to any other atom, so a vacancy's is shared among its neighbours. The parts by angular momentum are those within its PAW sphere, which misses much of a diffuse orbital and can take in some of a neighbour's. Places are in Å from the defect's middle. They and the axes are in the Cartesian frame of the primitive cell below. A small v is a vacancy.", "notes": ["In the search this charge was never the lowest, at any Fermi level in the gap, so it would be seen only out of equilibrium, as after light or irradiation.", "A small a of Zr is rough, and wasn't used in finding the point group. The couplings were calculated with VASP's fine grid doubled. "], "structure_in_HSE06": {"in_words": "One Sr lies on a 7-fold site of Hf, with 8 O at 2.35 to 2.93 Å. One Si lies 0.55 Å from a 7-fold site of Hf, with 4 O at 1.66 to 1.68 Å. Those two atoms are 3.36 Å apart.", "atoms_as_element_x_y_z_spin": ["Sr 1.30 -1.04 -0.18 0.01", "Si -1.30 1.04 0.18 0.00", "O -2.04 -0.17 -0.67 0.01", "O -0.62 0.36 1.54 0.01", "O -2.31 2.21 0.86 0.00", "O 0.05 1.17 -0.81 0.35", "O -0.07 -2.36 1.19 0.00", "O 3.33 -0.14 -1.01 0.00", "O 2.06 -0.18 1.92 0.00", "O -0.26 -2.35 -1.52 0.00", "O 2.63 -2.73 -1.53 0.00", "O 2.75 -2.67 1.14 0.00", "O 0.19 2.92 1.22 0.00", "O -2.87 2.59 -1.58 0.00", "O -3.27 -0.32 1.69 0.00", "O 0.06 3.12 -1.53 0.60"]}, "spin_on_all_atoms_by_element": {"HSE06": {"Hf": -0.01, "O": 1.02, "Si": 0.0, "Sr": 0.01, "Zr": -0.01}, "DD-PBE0": {"Hf": -0.01, "O": 1.01, "Si": 0.0, "Sr": 0.01, "Zr": -0.01}, "r²SCAN": {"Hf": -0.01, "O": 1.01, "Si": 0.0, "Sr": 0.01, "Zr": -0.01}, "PBEsol": {"Hf": -0.01, "O": 1.0, "Si": 0.0, "Sr": 0.01, "Zr": 0.0}}, "isotopes": {"²⁹Si": {"I": "1/2", "γ/2π_MHz/T": -8.465, "natural_abundance_percent": 4.6832, "tests_on_radicals": {"with s-like spin": {"all_electron_a_in_HSE06_MHz": -416, "VASP's_error_percent": {"HSE06": 1, "r²SCAN": -5, "PBEsol": 2}}, "with pure p spin": {"all_electron_a_in_HSE06_MHz": -145, "VASP's_error_percent": {"HSE06": 3, "r²SCAN": -15, "PBEsol": 8}}, "VASP's_error_in_b_in_HSE06_percent": -1}}, "⁸⁷Sr": {"I": "9/2", "γ/2π_MHz/T": -1.851, "Q_barn": 0.305, "natural_abundance_percent": 7.0, "tests_on_radicals": {"with s-like spin": {"all_electron_a_in_HSE06_MHz": -405, "VASP's_error_percent": {"HSE06": -2, "r²SCAN": 24, "PBEsol": -1}}, "VASP's_error_in_b_in_HSE06_percent": 8}}, "¹⁷O": {"I": "5/2", "γ/2π_MHz/T": -5.774, "Q_barn": -0.0256, "natural_abundance_percent": 0.038, "tests_on_radicals": {"with s-like spin": {"all_electron_a_in_HSE06_MHz": -275, "VASP's_error_percent": {"HSE06": 3, "r²SCAN": 15, "PBEsol": 6}}, "with pure p spin": {"all_electron_a_in_HSE06_MHz": -58.8, "VASP's_error_percent": {"HSE06": 5, "r²SCAN": 69, "PBEsol": 19}}, "VASP's_error_in_b_in_HSE06_percent": 2}}, "¹⁷⁷Hf": {"I": "7/2", "γ/2π_MHz/T": 1.728, "Q_barn": 3.37, "natural_abundance_percent": 18.6, "tests_on_radicals": {"with pure d spin": "none", "with s-like spin": {"all_electron_a_in_HSE06_MHz": 511, "VASP's_error_percent": {"HSE06": 10, "r²SCAN": 10, "PBEsol": 12}}, "VASP's_error_in_b_in_HSE06_percent": -7}}, "⁹¹Zr": {"I": "5/2", "γ/2π_MHz/T": -3.975, "Q_barn": -0.176, "natural_abundance_percent": 11.22, "tests_on_radicals": {"with pure d spin": {"all_electron_a_in_HSE06_MHz": 241, "VASP's_error_percent": {"HSE06": 16, "r²SCAN": 58}}, "with s-like spin": {"all_electron_a_in_HSE06_MHz": -255, "VASP's_error_percent": {"HSE06": -12, "r²SCAN": -9, "PBEsol": -10}}, "VASP's_error_in_b_in_HSE06_percent": 0}}}, "about_the_shells": "No symmetry was imposed on the runs. The approximate point group has those of the crystal's operations that keep the nearby atoms within 0.07 Å (0.2 Å in a flexible network, if its bonds match), and the main spins and their couplings within 15%, in HSE06 or on a mesh if one was run. Spins and tensors are averaged over it, since the supercell and its k-point often have less symmetry than the defect. Where they split like nuclei by more than that, the group found is too low. A shell is the nuclei of one element that lie about as far from the defect's middle and whose principal values match within about 5% of the largest, by symmetry or by chance. Its values are their mean, and its place, neighbours and axis are those of one of them. Only the defect's own atoms, those with the most spin and the most strongly coupled are given, and none that lies nearly as close to the defect's image in the next cell. The values are for one frozen structure, whose spin can be gathered on fewer atoms than ESR finds. A real centre that hops or tunnels between like distortions shows their average, and one on another of the host's sites may differ.", "approximate_point_group": "C1", "shells": [{"nucleus": "²⁹Si", "count": 1, "role": "the defect's own", "place_Å": "-1.30 1.04 0.18", "from_the_nearest_atom_with_the_most_spin_Å": 3.02, "neighbours": "4 O at 1.66 to 1.68 Å", "spin_on_each_atom": {"HSE06": -0.002, "DD-PBE0": -0.002, "r²SCAN": -0.002, "PBEsol": 0.0}, "spin_in_its_sphere_in_HSE06": {"s": -0.002, "p": -0.003, "d": 0.002}, "isotropic_a_MHz": {"HSE06": 14.6, "DD-PBE0": 14.2, "r²SCAN": 15.8, "PBEsol": 13.3}, "axial_b_MHz": {"HSE06": -0.57, "DD-PBE0": -0.59, "r²SCAN": -0.53, "PBEsol": -0.61}, "principal_values_in_HSE06_MHz": [15.5, 15.0, 13.5], "axis_of_b_in_HSE06": "0.81 -0.29 -0.51"}, {"nucleus": "⁸⁷Sr", "count": 1, "role": "the defect's own", "place_Å": "1.30 -1.04 -0.18", "from_the_nearest_atom_with_the_most_spin_Å": 4.54, "neighbours": "8 O at 2.35 to 2.93 Å", "spin_on_each_atom": {"HSE06": 0.005, "DD-PBE0": 0.005, "r²SCAN": 0.005, "PBEsol": 0.006}, "spin_in_its_sphere_in_HSE06": {"s": 0.001, "p": 0.002, "d": 0.002, "f": 0.001}, "isotropic_a_MHz": {"HSE06": -4.4, "DD-PBE0": -4.6, "r²SCAN": -6.67, "PBEsol": -5.19}, "axial_b_MHz": {"HSE06": -1.28, "DD-PBE0": -1.31, "r²SCAN": -1.39, "PBEsol": -1.44}, "principal_values_in_HSE06_MHz": [-6.95, -3.12, -3.12], "axis_of_b_in_HSE06": "-0.57 0.79 -0.22", "quadrupole_coupling_eQVzz/h_MHz": {"HSE06": -67.2, "DD-PBE0": -67.3, "r²SCAN": -68.6, "PBEsol": -65.1}, "η_in_HSE06": 0.94}, {"nucleus": "¹⁷O", "count": 1, "role": "the one with the most spin in HSE06", "place_Å": "0.06 3.12 -1.53", "neighbours": "1 O at 2.07 Å, 1 Hf at 2.14 Å and 2 Zr at 2.15 to 2.27 Å", "spin_on_each_atom": {"HSE06": 0.6, "DD-PBE0": 0.587, "r²SCAN": 0.563, "PBEsol": 0.504}, "spin_in_its_sphere_in_HSE06": {"s": 0.014, "p": 0.507}, "isotropic_a_MHz": {"HSE06": -80.7, "DD-PBE0": -75.2, "r²SCAN": -108, "PBEsol": -54.3}, "core's_part_of_a_in_HSE06_MHz": 82.1, "axial_b_MHz": {"HSE06": -95.8, "DD-PBE0": -93.7, "r²SCAN": -90.4, "PBEsol": -78.7}, "principal_values_in_HSE06_MHz": [-272, 15.5, 14.6], "axis_of_b_in_HSE06": "0.17 0.90 -0.41", "quadrupole_coupling_eQVzz/h_MHz": {"HSE06": -9.67, "DD-PBE0": -9.42, "r²SCAN": -8.93, "PBEsol": -7.68}, "η_in_HSE06": 0.22}, {"nucleus": "¹⁷O", "count": 1, "place_Å": "0.05 1.17 -0.81", "from_the_nearest_atom_with_the_most_spin_Å": 2.07, "neighbours": "1 Si at 1.68 Å, 1 Zr at 2.25 Å and 1 Sr at 2.62 Å", "spin_on_each_atom": {"HSE06": 0.346, "DD-PBE0": 0.349, "r²SCAN": 0.348, "PBEsol": 0.346}, "spin_in_its_sphere_in_HSE06": {"s": 0.013, "p": 0.298}, "isotropic_a_MHz": {"HSE06": -90.4, "DD-PBE0": -85.8, "r²SCAN": -101, "PBEsol": -66.6}, "core's_part_of_a_in_HSE06_MHz": 48.7, "axial_b_MHz": {"HSE06": -57.8, "DD-PBE0": -58.0, "r²SCAN": -57.7, "PBEsol": -55.1}, "principal_values_in_HSE06_MHz": [-206, -32.6, -32.5], "axis_of_b_in_HSE06": "-0.02 0.96 -0.27", "quadrupole_coupling_eQVzz/h_MHz": {"HSE06": 6.62, "DD-PBE0": 6.6, "r²SCAN": 6.4, "PBEsol": 6.22}, "η_in_HSE06": 0.2}, {"nucleus": "¹⁷O", "count": 1, "place_Å": "0.62 5.52 -0.82", "from_the_nearest_atom_with_the_most_spin_Å": 2.56, "neighbours": "2 Hf at 2.07 to 2.12 Å and 1 Zr at 2.15 Å", "spin_on_each_atom": {"HSE06": 0.041, "DD-PBE0": 0.044, "r²SCAN": 0.056, "PBEsol": 0.072}, "spin_in_its_sphere_in_HSE06": {"s": 0.001, "p": 0.037}, "isotropic_a_MHz": {"HSE06": -8.53, "DD-PBE0": -8.14, "r²SCAN": -11.4, "PBEsol": -6.71}, "core's_part_of_a_in_HSE06_MHz": 6.11, "axial_b_MHz": {"HSE06": -7.4, "DD-PBE0": -7.81, "r²SCAN": -9.58, "PBEsol": -11.4}, "principal_values_in_HSE06_MHz": [-23.3, -1.23, -1.02], "axis_of_b_in_HSE06": "0.32 0.78 0.54", "quadrupole_coupling_eQVzz/h_MHz": {"HSE06": 1.67, "DD-PBE0": 1.6, "r²SCAN": 1.38, "PBEsol": 1.13}, "η_in_HSE06": 0.43}, {"nucleus": "¹⁷⁷Hf", "count": 1, "place_Å": "1.52 3.79 -0.12", "from_the_nearest_atom_with_the_most_spin_Å": 2.14, "neighbours": "7 O at 2.07 to 2.21 Å", "spin_on_each_atom": {"HSE06": -0.008, "DD-PBE0": -0.008, "r²SCAN": -0.008, "PBEsol": -0.006}, "spin_in_its_sphere_in_HSE06": {"p": -0.001, "d": -0.008}, "isotropic_a_MHz": {"HSE06": -13.5, "DD-PBE0": -13.0, "r²SCAN": -13.8, "PBEsol": -11.8}, "axial_b_MHz": {"HSE06": -0.5, "DD-PBE0": -0.47, "r²SCAN": -0.47, "PBEsol": -0.38}, "principal_values_in_HSE06_MHz": [-14.5, -13.3, -12.8], "axis_of_b_in_HSE06": "0.75 0.33 0.57"}, {"nucleus": "⁹¹Zr", "count": 1, "place_Å": "1.11 1.53 -2.77", "from_the_nearest_atom_with_the_most_spin_Å": 2.27, "neighbours": "7 O at 2.05 to 2.27 Å", "spin_on_each_atom": {"HSE06": -0.012, "DD-PBE0": -0.011, "r²SCAN": -0.011, "PBEsol": -0.008}, "spin_in_its_sphere_in_HSE06": {"s": -0.002, "p": -0.001, "d": -0.008}, "isotropic_a_MHz": {"HSE06": 10.7, "DD-PBE0": 9.81, "r²SCAN": 9.16, "PBEsol": 7.61}, "axial_b_MHz": {"HSE06": 0.44, "DD-PBE0": 0.4, "r²SCAN": 0.4, "PBEsol": 0.28}, "principal_values_in_HSE06_MHz": [11.6, 10.7, 9.93], "quadrupole_coupling_eQVzz/h_MHz": {"HSE06": -44.3, "DD-PBE0": -44.4, "r²SCAN": -43.7, "PBEsol": -44.3}, "η_in_HSE06": 0.13}, {"nucleus": "⁹¹Zr", "count": 1, "place_Å": "-1.59 3.81 -2.73", "from_the_nearest_atom_with_the_most_spin_Å": 2.15, "neighbours": "7 O at 2.06 to 2.34 Å", "spin_on_each_atom": {"HSE06": 0.003, "DD-PBE0": 0.004, "r²SCAN": 0.003, "PBEsol": 0.007}, "spin_in_its_sphere_in_HSE06": {"p": 0.001}, "isotropic_a_MHz": {"HSE06": 0.1, "DD-PBE0": -0.01, "r²SCAN": 0.41, "PBEsol": 0.58}, "axial_b_MHz": {"HSE06": -2.8, "DD-PBE0": -2.83, "r²SCAN": -2.94, "PBEsol": -2.99}, "principal_values_in_HSE06_MHz": [-5.5, 3.19, 2.61], "axis_of_b_in_HSE06": "0.85 0.26 0.45", "quadrupole_coupling_eQVzz/h_MHz": {"HSE06": 34.0, "DD-PBE0": 33.9, "r²SCAN": 33.2, "PBEsol": 33.3}, "η_in_HSE06": 0.57}], "agreement_between_methods": {"about": "Each is against HSE06. The overlap is 1 − Σ|s − s′|/Σ(|s| + |s′|) over all atoms, and is 1 where their spins are the same. The counts and the mean are over the shells above that have a principal value of 5 MHz or more in HSE06, and the mean is of the changes' sizes, in the principal value whose axis lies nearest to that of HSE06's largest. DD-PBE0 has nearly HSE06's share of exact exchange in this host, so their agreement is little test.", "DD-PBE0": {"overlap_of_the_atoms'_spins": 0.99, "shells_with_the_same_sign_of_a": "7 of 8", "same_strongest_shell": true, "mean_change_in_the_largest_principal_value_percent": 4}, "r²SCAN": {"overlap_of_the_atoms'_spins": 0.96, "shells_with_the_same_sign_of_a": "8 of 8", "same_strongest_shell": true, "mean_change_in_the_largest_principal_value_percent": 13}, "PBEsol": {"overlap_of_the_atoms'_spins": 0.91, "shells_with_the_same_sign_of_a": "8 of 8", "same_strongest_shell": true, "mean_change_in_the_largest_principal_value_percent": 16}}, "host_crystal": {"space_group": "Pc", "primitive_cell_Å": ["0.0000 5.0511 0.0000", "-0.0077 0.0000 5.0781", "5.2654 0.0000 -0.0080"], "supercell_matrix": [[-2, 1, -1], [1, -2, -1], [-1, -2, 1]], "nearest_image_Å": 12.5}, "run_times": ["a rough start in PBEsol or PBEsol+U, an HSE06 relaxation, and the couplings in HSE06 and then in the three other methods, in VASP (144 atoms): 16,602 s on 16 vCPUs (AMD EPYC)."]}